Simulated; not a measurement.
{"formula": "Ra2Po3", "space_group": "P-1", "property": "relaxed structure and formation energy", "method": {"name": "r²SCAN+rVV10", "program": "our DFT code", "known_error": "On compounds with a large volume per atom in our tests, it missed measured formation enthalpies by 0.06 eV per atom and volumes by 1.7% on average."}, "notes": ["A learned potential took the relaxation's first steps, and DFT finished it. No distortion of lower symmetry was looked for, except any that an order of spins or orbitals brings, so the crystal may be unstable against one.", "The values with spin–orbit coupling rest on a further run, with no atom moved. All the others leave it out. In our tests on six compounds, our DFT code and VASP differed by 0.01 eV per atom on average in the coupling's effect on the formation energy.", "The hull is built from a list of measured and predicted phases of these elements, in the same method. Most of those were relaxed by a learned potential and then loosely by DFT, which in a few left the potential's cell as it was.", "Without spin–orbit coupling, which lowers free atoms of Tl, Pb, Bi and Po, the cohesive energy is too high.", "The density takes Po's mass number as 209.", "A label such as Po1 counts that element's sites, in the structure's order.", "Nearly all the compounds of Po and Ra from which the hull is built are copies of like elements' compounds, so a missing competing phase is likelier than usual.", "Polonium and radium have no stable isotopes, so this crystal is radioactive.", "Its two gaps alone don't show whether spin–orbit coupling has inverted the bands.", "Without spin–orbit coupling, the gap in r²SCAN+rVV10 of a compound of Pb, Bi or Po can be far wider than the real one, as it is in PbTe and Bi₂Te₃.", "With spin–orbit coupling a gap in r²SCAN+rVV10 is usually too narrow, unless the bands are inverted, so it needn't be nearer the real one than the gap without."], "values": {"formation_energy_eV_per_atom": -1.351, "energy_above_hull_meV_per_atom": 68, "cohesive_energy_eV_per_atom": 3.49, "band_gap_eV": 0.78, "gap_is_direct": false, "least_direct_gap_eV": 0.94, "density_g_per_cm3": 7.6, "volume_Å3_per_atom": 47.17, "magnetic_order": "none", "formation_energy_with_spin_orbit_eV_per_atom": -1.264, "band_gap_with_spin_orbit_eV": 0.58, "least_direct_gap_with_spin_orbit_eV": 0.73, "dimensions_of_bonding": 3, "is_polar": false, "nearest_neighbours_Å": {"Po–Po": 3.24, "Ra–Po": 3.62}, "neighbours": {"Ra": "8 Po at 3.62 to 4.13 Å", "Po1": "2 Po at 3.24 Å (180° apart) and 6 Ra (2 at 3.68, 2 at 4.00 and 2 at 4.13 Å)", "Po2": "1 Po at 3.24 Å and 5 Ra at 3.62 to 3.83 Å"}, "lowest_mixture_of_other_formulas": [{"formula": "RaPo", "space_group": "Fm-3m", "share_of_atoms": 0.6, "formation_energy_eV_per_atom": -1.755, "structure_is_by_analogy": true}, {"formula": "RaPo3", "space_group": "P4/mbm", "share_of_atoms": 0.4, "formation_energy_eV_per_atom": -0.913, "structure_is_by_analogy": true}], "energy_above_that_mixture_meV_per_atom": 68}, "structure": {"cell": {"a": 5.787, "b": 5.893, "c": 7.476, "alpha": 79.66, "beta": 78.68, "gamma": 72.06}, "sites": [["Ra", "2i", 0.3104, 0.3044, 0.226], ["Po", "1a", 0, 0, 0], ["Po", "2i", 0.3157, 0.3139, 0.7111]], "relaxed_in": "r²SCAN+rVV10", "before_relaxation": {"source": "a guess, made by putting other elements into another crystal's structure, with its cell estimated from like compounds, by learned potentials and a fit to DFT's volumes", "space_group": "P-1", "cell": {"a": 5.592, "b": 6.146, "c": 7.48, "alpha": 83.78, "beta": 79.02, "gamma": 73}, "sites": [["Ra", "2i", 0.338, 0.3059, 0.2398], ["Po", "1a", 0, 0, 0], ["Po", "2i", 0.2964, 0.2977, 0.7233]]}}, "notes_on_the_results": {"notes": ["The formation energy is relative to bcc Ra and simple cubic Po.", "Another structure of this formula, one built by analogy with a form of Sr₂Bi₃, in space group Pnna, lies 10 meV per atom below the crystal. That structure has a formation energy of −1.361 eV per atom and 45.1 Å³ per atom, and is listed with 20 atoms in its primitive cell. On its own mesh of k-points, that structure's gap is 0.9 eV in r²SCAN+rVV10 (a full calculation, which looks between those k-points, may find it up to 1 eV narrower, or closed).", "The relaxed crystal is itself among the listed phases, one built by analogy with a form of Ba₂Te₃.", "No moments survive from a start with parallel spins.", "The band gap is indirect, from a point near k = (0.47, −0.01, 0.05) to a point near k = (0.15, 0.14, −0.19). The least direct gap lies at the zone-boundary point k = (0.5, 0, 0). Here k is in the reciprocal axes of the conventional cell."]}, "run_times": {"relaxation_and_ground_state": ["The learned potential PET-MAD, first guess at the structure, which DFT may not use (5 atoms): 15 s on 4 vCPUs (AMD EPYC).", "Our DFT code, r²SCAN+rVV10 single point, 2 runs (5 atoms): 29 s (60 k-points) and 88 s (48 k-points, spin-polarised) on 4 vCPUs (Intel Xeon).", "Our DFT code, r²SCAN+rVV10 relaxation, unconverged, 2 runs (5 atoms, 30 steps): 2.2 min (80 k-points) and 10 min (196 k-points) on 16 vCPUs.", "Our DFT code, r²SCAN+rVV10 relaxation, 2 runs (5 atoms, 2 steps): 26 s (80 k-points) and 42 s (196 k-points) on 16 vCPUs (Intel Xeon).", "Our DFT code, r²SCAN+rVV10 single point with band energies, 3 runs (5 atoms, 108 k-points): from 15 s (bands at 60 k-points) to 37 s (bands at 300 k-points) on 16 vCPUs (Intel Xeon), summing to 72 s.", "Our DFT code, r²SCAN+rVV10+SOC single point with band energies, 2 runs (5 atoms, 60 k-points): 63 s (bands at 16 k-points) and 12 min (with a search for the band edges over many further k-points) on 16 vCPUs (Intel Xeon).", "Together these used 7.7 vCPU-hours."]}}